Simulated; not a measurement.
{"formula": "In3GaP4", "space_group": "P-43m", "property": "self-trapping of a carrier as a small polaron", "of": {"carrier": "hole"}, "method": {"name": "r²SCAN supercell at one k-point, searched from several distortions in PBEsol, with the carrier's self-interaction avoided by taking its energy from an orbital of the distorted, neutral cell and its forces from a run with a twentieth of it", "program": "VASP 6.6.1, with our DFT code for the permittivities", "known_error": "In 34 cases in oxides and halides, of which only three were free holes, it agreed with measurement on whether a carrier traps itself."}, "notes": ["A starting distortion around a single atom was calculated for P and In, and for no other element.", "The remaining notes are on the crystal's structure and ground state.", "The gap in r²SCAN is typically 20 to 30% too narrow, by our tests."], "values": {"trapping_energy_eV": 0.0}, "structure": {"cell": {"a": 5.792}, "sites": [["In", "3c", 0, 0.5, 0.5], ["Ga", "1a", 0, 0, 0], ["P", "4e", 0.2388, 0.2388, 0.2388]], "relaxed_in": "r²SCAN", "starting_structure": "a calculated one from the Alexandria database"}, "ground_state": {"method": "r²SCAN", "program": "our DFT code", "energy_above_hull_meV_per_atom": 19, "magnetic_order": "none"}, "notes_on_the_results": {"notes": ["The supercell has 48 atoms, and its images lie 10.0 Å apart. In that cell, at one mean-value k-point, away from Γ, VASP relaxed two starting distortions with PBEsol, in which none bound the hole, and then the likeliest of them with r²SCAN. In r²SCAN, at that k-point, the undistorted cell's highest filled orbital is 69% on P and 27% on In, counting only what lies within spheres about the atoms.", "No self-trapped hole was found. From the likeliest starting structure it spread too far to count as localised in both functionals, even when the forces that it exerts on the atoms were artificially increased. So the trapping energy is given as 0. A large polaron, wider than the cell, isn't ruled out."]}, "run_times": {"this_property": ["Our DFT code, r²SCAN single point (8 atoms, 54 k-points): 4 s on 4 vCPUs (Intel Xeon 6975P-C).", "Our DFT code, r²SCAN DFPT Γ-point phonons, permittivity and Born charges with their ground state (8 atoms, 108 k-points, 500-point k-mesh for the density and further k-points of its own for the field's response): 28 s on 16 vCPUs (AMD EPYC).", "pydefect, finite-size charge corrections: 2 s on 4 vCPUs (AMD EPYC)."]}}